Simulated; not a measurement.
{"formula": "CuMnOSe", "space_group": "P4/nmm", "property": "band gap", "method": {"name": "HSE06, without phonons or spin–orbit coupling", "program": "dft", "known_error": "In our tests on 44 magnetic insulators of 3d metals, HSE06 missed the measured gap, mostly an edge of absorption, by 0.7 eV on average, and was usually too wide."}, "notes": ["Whether the gap is direct is judged in the zone of the magnetic cell, which is twice as large as the crystal's primitive cell and folds its bands.", "HSE06 can hold up moments and open a false gap in a compound that is really a metal, as many with one d electron or a mixed valence are.", "The remaining notes are on the crystal's structure and ground state.", "r²SCAN can choose the wrong magnetic order, or give one to a crystal that really has none."], "caution": "The crystal's structure or ground state is in some doubt; see the notes after the results.", "structure": {"origin_choice": 2, "cell": {"a": 3.805, "c": 9.525}, "sites": [["Cu", "2c", 0.25, 0.25, 0.0268], ["Mn", "2c", 0.25, 0.25, 0.6172], ["O", "2a", 0.75, 0.25, 0], ["Se", "2c", 0.25, 0.25, 0.3435]], "relaxed_in": "r²SCAN", "starting_structure": "a calculated one from the Open Quantum Materials Database"}, "values": {"band_gap_eV": 1.48, "gap_type": "indirect", "least_direct_gap_eV": 1.97}, "ground_state": {"method": "r²SCAN", "program": "dft", "energy_above_hull_meV_per_atom": 424, "band_gap_eV": 0.06, "magnetic_order": "antiferromagnetic"}, "notes_on_the_results": {"notes": ["The remaining notes are on the crystal's structure and ground state.", "In its magnetic order, a distortion strains the crystal by up to 0.3%, which is averaged out in the structure that is given."]}, "run_times": {"this_property": ["HSE06 single point with band energies (16 atoms, 32 k-points, bands at 3 k-points, spin-polarised): 39 s on 16 vCPUs (AMD EPYC)."]}}